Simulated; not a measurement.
{"formula": "Sr2GdCu2GaO7", "space_group": "Ima2", "property": "relaxed structure and formation energy", "method": {"name": "r²SCAN+U (U = 3 eV on Cu)", "program": "dft", "known_error": "On oxides, oxysalts and halides of mono- and divalent Cu in our tests, each left out of the fit of its elements' energies, it missed measured formation enthalpies by 0.02 eV per atom on average. Its competing phases and elements may have used one too. Put on one zero, their energies agreed within 0.13 meV per atom in nine of ten, but about one magnetic run in fifty ended in another state."}, "notes": ["A learned potential took the relaxation's first steps, and DFT finished it. No distortion of lower symmetry was looked for, except any that an order of spins or orbitals brings, so the crystal may be unstable against one.", "The hull is built from a list of measured and predicted phases of these elements, in the same method. Most of those were relaxed by a learned potential and then loosely by DFT, which in a few left the potential's cell as it was.", "The energies of the metals with a U, and of O₂, F₂ and Cl₂, each have a shift that is fitted to measured formation enthalpies.", "A label such as O1 counts that element's sites, in the structure's order.", "Our list of phases has no other structure of this formula, so none was compared.", "In our tests on ten oxides and oxychlorides of divalent Cu, the gap in r²SCAN with a U missed measured ones by 0.4 eV on average, and was from 1.0 too narrow to 0.4 too wide.", "r²SCAN+U can choose the wrong magnetic order, or give one to a crystal that really has none."], "caution": "Some of these results are doubtful; see the notes after them.", "structure": {"cell": {"a": 22.869, "b": 5.505, "c": 5.407}, "sites": [["Sr", "8c", 0.1512, 0.0163, 0], ["Gd", "4a", 0, 0, -0.0032], ["Cu", "8c", 0.0742, 0.5008, -0.0034], ["Ga", "4b", 0.25, 0.5704, 0.0376], ["O", "4b", 0.25, 0.6209, 0.3848], ["O", "8c", 0.0633, 0.2472, 0.749], ["O", "8c", 0.066, 0.7516, 0.2447], ["O", "8c", 0.1765, 0.0447, 0.4732]], "relaxed_in": "r²SCAN+U (U = 3 eV on Cu)", "before_relaxation": {"source": "a calculated one from the Open Quantum Materials Database", "space_group": "Ima2", "cell": {"a": 22.928, "b": 5.471, "c": 5.371}, "sites": [["Sr", "8c", 0.1512, 0.0141, 0], ["Gd", "4a", 0, 0, 0.0032], ["Cu", "8c", 0.0731, 0.5006, 0.0016], ["Ga", "4b", 0.25, 0.5668, 0.0335], ["O", "4b", 0.25, 0.6163, 0.3857], ["O", "8c", 0.0626, 0.2483, 0.753], ["O", "8c", 0.0654, 0.7494, 0.252], ["O", "8c", 0.1759, 0.0464, 0.4679]]}}, "values": {"formation_energy_eV_per_atom": -2.41, "energy_above_hull_meV_per_atom": 0, "band_gap_eV": 1.19, "gap_is_direct": false, "least_direct_gap_eV": 1.8, "density_g_per_cm3": 6.26, "volume_Å3_per_atom": 13.09, "magnetic_order": "antiferromagnetic", "kind_of_order_is_decided_in_this_method": false, "net_moment_μB_per_formula_unit": 0.0, "dimensions_of_bonding": 3, "is_polar": true, "nearest_neighbours_Å": {"Ga–O": 1.83, "Cu–O": 1.93, "Gd–O": 2.4, "Sr–O": 2.46}, "neighbours": {"Sr": "9 O at 2.46 to 3.15 Å [1 more O at 3.76 Å]", "Gd": "8 O at 2.40 to 2.46 Å [GdO₈ cube]", "Cu": "5 O (4 at 1.93 to 1.95 and 1 at 2.36 Å) [CuO₅ square pyramid]", "Ga": "4 O (2 at 1.83, 1 at 1.89 and 1 at 1.90 Å) [GaO₄ tetrahedron, angles 103 to 133°]", "O1": "2 Ga at 1.89 and 1.90 Å (124° apart) and 2 Sr at 2.46 Å", "O2 and O3": "2 Cu at 1.93 to 1.95 Å (165 to 169° apart), 2 Gd at 2.40 to 2.46 Å and 2 Sr at 2.74 to 2.81 Å", "O4": "1 Ga at 1.83 Å, 1 Cu at 2.36 Å and 4 Sr at 2.49 to 3.15 Å"}, "shortest_distances_of_other_pairs_Å": {"Gd–Cu": 3.19, "Sr–Cu": 3.2, "Sr–Ga": 3.34, "Ga–Ga": 3.35, "Cu–Cu": 3.39, "Sr–Gd": 3.46, "Sr–Sr": 3.73, "Gd–Gd": 3.86}, "lowest_mixture_of_other_formulas": [{"formula": "SrCuO2", "space_group": "Cmcm", "share_of_atoms": 0.462, "formation_energy_eV_per_atom": -1.993, "structure_is_from": "the Materials Project"}, {"formula": "Gd3GaO6", "space_group": "Cmc2_1", "share_of_atoms": 0.256, "formation_energy_eV_per_atom": -3.438, "structure_is_from": "the Materials Project"}, {"formula": "Sr3Ga4O9", "space_group": "P-1", "share_of_atoms": 0.205, "formation_energy_eV_per_atom": -2.631, "structure_is_from": "the Materials Project"}, {"formula": "CuO", "space_group": "C2/c", "share_of_atoms": 0.077, "formation_energy_eV_per_atom": -0.813, "structure_is_from": "the Materials Project"}], "energy_above_that_mixture_meV_per_atom": -6}, "notes_on_the_results": {"notes": ["The formation energy is relative to fcc Sr (ferromagnetic in r²SCAN, unlike the real metal; the moments lower it by about 8 meV per atom), ferromagnetic hcp Gd, Cu's fitted energy, α-Ga and O₂'s fitted energy.", "The magnetic order is undecided, since the lowest states are too close to rank with confidence.", "In rougher runs, whose k-points may differ, another magnetic order has nearly the lowest one's energy, and a gap in r²SCAN+U that is about 0.3 eV narrower.", "Occupations of the d shells' natural orbitals, out of 1 for each spin, with U = 3 eV on Cu: Cu, majority 1.00 × 3, 0.98, 0.97 and minority 1.00 × 3, 0.97, 0.42.", "The electrons with a U may settle in several states, and this is the lowest that a search found in this cell.", "The band gap is indirect, from the zone-boundary point k = (0.5, 0.5, 0) to the zone-boundary point k = (0, 0.5, 0.5). The least direct gap lies at the zone-boundary point k = (0, 0.5, 0.5). Here k is in the reciprocal axes of the conventional cell."]}, "run_times": {"relaxation_and_ground_state": ["The learned potential PET-OMat, first guess at the structure, which DFT may not use (26 atoms): 8 s on 4 vCPUs (AMD EPYC).", "r²SCAN+U single point, 2 runs (26 atoms, 25 k-points, spin-polarised): 80 to 97 s each on 4 vCPUs (AMD EPYC).", "r²SCAN+U single point, 27 runs (spin-polarised): from 23 s (26 atoms, 24 k-points, light settings) to 1.7 min (26 atoms, 147 k-points) on 16 vCPUs (AMD EPYC), summing to 22 min.", "r²SCAN+U search for the lowest filling of the orbitals, 2 runs (26 atoms, 9 k-points, spin-polarised, light settings): 82 s to 21 min each on 4 vCPUs.", "r²SCAN+U relaxation, 4 runs (26 atoms, spin-polarised): from 49 s (25 k-points, 7 steps) to 2.9 min (147 k-points, 7 steps) on 16 vCPUs (AMD EPYC), summing to 6.1 min.", "r²SCAN+U single point with band energies, 3 runs (26 atoms, 147 k-points, spin-polarised): from 1.8 min (bands at 15 k-points) to 2.9 min (bands at 110 k-points) on 16 vCPUs (AMD EPYC), summing to 7.0 min.", "Together these used 11 vCPU-hours."]}}